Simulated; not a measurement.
{"formula": "Na3Mg2SbO6", "space_group": "C2/m", "property": "Mössbauer parameters", "of": {"nucleus": "121Sb"}, "method": {"name": "r²SCAN", "program": "dft", "known_error": "In our tests its isomer shifts missed 16 measured ones by 0.5 mm/s on average, and its quadrupole couplings missed 83 measured ones of various elements, three of them Sb's, by 10% in the median."}, "notes": ["The parameters are for atoms at rest. Velocities are for the γ ray of 37.13 keV. The coupling is eQVzz, for the ground level's tabulated quadrupole moment Q of −543 mb (Stone, IAEA, INDC(NDS)-0833, 2021).", "The isomer shift is against InSb, from the density at the nucleus by a straight line that is fitted to the measured shifts of 16 sites. In our tests that line put InSb itself at +0.47 mm/s, and not at zero. How well it ranks similar crystals hasn't been tested.", "Spin–orbit coupling is left out, which can move the gradients at and beside Sb. In our tests it moved some heavy elements' by next to nothing, and Bi's in Bi₂Se₃ by over half.", "The remaining notes are on the crystal's structure and ground state.", "The gap in r²SCAN is typically 20 to 30% too narrow, by our tests."], "structure": {"cell": {"a": 5.326, "b": 9.219, "c": 5.652, "beta": 108.37}, "sites": [["Na", "2a", 0, 0, 0], ["Na", "4g", 0, 0.328, 0], ["Mg", "4h", 0, 0.1663, 0.5], ["Sb", "2d", 0, 0.5, 0.5], ["O", "4i", 0.2512, 0, 0.7028], ["O", "8j", 0.2265, 0.3413, 0.7038]], "relaxed_in": "r²SCAN", "starting_structure": "a calculated one, made by putting other elements into a structure from the Materials Project or the Crystallography Open Database and relaxing it with the learned potential PET-OMat"}, "values": {"sites": {"Sb": {"isomer_shift_mm_per_s": 7.78, "quadrupole_coupling_mm_per_s": -1.3, "Vzz_1e21_V_per_m2": 2.96, "asymmetry": 0.35, "Vzz_axis": "at 54° to its shortest bond (to O)"}}}, "ground_state": {"method": "r²SCAN", "program": "dft", "energy_above_hull_meV_per_atom": 0, "magnetic_order": "none"}, "notes_on_the_results": {"notes": ["By Löwdin's projections, Sb's valence shell holds 1.02 s and 1.90 p electrons, of which the p orbital along the axis of Vzz holds 0.63 electrons, and the two across it 0.64 each on average. These counts move charge from anions to cations, so they compare only between sites with like neighbours, and to about 0.03 electron. In our tests an imbalance of under 0.2 electron followed the gradient poorly. In a few test crystals an s electron was worth about −19 mm/s of shift, and a p electron +1."]}, "run_times": {"this_property": ["r²SCAN single point with electric field gradients (12 atoms, 288 k-points): 20 s on 4 vCPUs (Intel Xeon).", "r²SCAN single point (12 atoms, 288 k-points): 33 s on 4 vCPUs (Intel Xeon).", "Together these used 3.5 vCPU-minutes."]}}